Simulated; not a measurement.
{"formula": "Y2ScRh4Ge3", "space_group": "P-4m2", "property": "electric field gradients and quadrupole couplings", "method": {"name": "r²SCAN", "program": "dft", "known_error": "In our tests on 74 crystals, 83 quadrupole couplings of various elements lay typically 10% from the measured ones, and within 25% four times in five, though small ones can be far off."}, "notes": ["The gradients are for atoms at rest. Vzz is the tensor's principal value of largest size. A coupling is the size of eQVzz/h, for the isotope's tabulated quadrupole moment Q (Stone, IAEA, INDC(NDS)-0833, 2021). A site's number counts its element's sites in the structure's order."], "caution": "Some of these results are doubtful; see the notes after them.", "structure": {"cell": {"a": 4.075, "c": 10.892}, "sites": [["Y", "2g", 0, 0.5, 0.266], ["Sc", "1a", 0, 0, 0], ["Rh", "1c", 0.5, 0.5, 0.5], ["Rh", "1d", 0, 0, 0.5], ["Rh", "2g", 0, 0.5, 0.8489], ["Ge", "1b", 0.5, 0.5, 0], ["Ge", "2g", 0, 0.5, 0.6258]], "relaxed_in": "r²SCAN", "starting_structure": "a calculated one from the Alexandria database"}, "values": {"sites": {"Y": {"Vzz_1e21_V_per_m2": 3.23, "asymmetry": 0.05}, "Sc": {"Vzz_1e21_V_per_m2": 1.74, "asymmetry": 0.0, "Vzz_axis": "along c", "isotope": "45Sc", "quadrupole_coupling_size_MHz": 9.24, "highest_NQR_line_MHz": 1.98}, "Rh1": {"Vzz_1e21_V_per_m2": 3.75, "asymmetry": 0.0}, "Rh2": {"Vzz_1e21_V_per_m2": 4.25, "asymmetry": 0.0}, "Rh3": {"Vzz_1e21_V_per_m2": 14.8, "asymmetry": 0.13}, "Ge1": {"Vzz_1e21_V_per_m2": 4.04, "asymmetry": 0.0, "isotope": "73Ge", "quadrupole_coupling_size_MHz": 19.2, "highest_NQR_line_MHz": 3.19}, "Ge2": {"Vzz_1e21_V_per_m2": -5.07, "asymmetry": 0.23, "isotope": "73Ge", "quadrupole_coupling_size_MHz": 24.0, "highest_NQR_line_MHz": 3.99}}}, "ground_state": {"method": "r²SCAN", "program": "dft", "energy_above_hull_meV_per_atom": 49, "magnetic_order": "none"}, "notes_on_the_results": {"notes": ["At Y, Rh1, Rh2, Rh3, Ge1 and Ge2, a coarser mesh of k-points may change the gradient by up to a quarter, or by 0.04 × 10²¹ V/m² where it is small."]}, "run_times": {"this_property": ["r²SCAN single point with electric field gradients (10 atoms, 2,250 k-points): 28 s on 16 vCPUs (AMD EPYC).", "r²SCAN single point with electric field gradients (10 atoms, 968 k-points): 42 s on 4 vCPUs (AMD EPYC).", "Together these used 10 vCPU-minutes."]}}